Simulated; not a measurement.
{"formula": "BaCo2Ga3Al6", "space_group": "P6/mmm", "property": "relaxed structure and formation energy", "method": {"name": "r²SCAN", "program": "dft", "known_error": "On alloys and other crystals with few anions or none in our tests, it missed measured formation enthalpies by 0.05 eV per atom and volumes by 1.5% on average. Its competing phases and elements may have used any of our builds. Put on one zero, their energies agreed within 0.13 meV per atom in nine of ten, but about one magnetic run in fifty ended in another state."}, "notes": ["A learned potential took the relaxation's first steps, and DFT finished it. No distortion of lower symmetry was looked for, except any that an order of spins or orbitals brings, so the crystal may be unstable against one.", "The hull is built from a list of measured and predicted phases of these elements, in the same method. Most of those were relaxed by a learned potential and then loosely by DFT, which in a few left the potential's cell as it was.", "In our tests the cohesive energies of 22 transition metals missed by 0.4 eV per atom on average, and a compound carries its elements' errors in proportion.", "The states at the Fermi level are averaged over about 0.1 eV.", "Our list of phases has no other structure of this formula, so none was compared.", "r²SCAN puts the magnetic metals Cr, Fe and Co too low in energy beside many of their compounds, so one that has been made can seem unstable, most of all where that element is among its competing phases. In our tests, the formation energies of CoSb, Co₂P, Zr₂Co, HfCo₂, FeGe, FeSi and Cr₃Si lay about 0.1 to 0.2 eV per atom above measured ones, but those of Pt's alloys with Cr or Fe (CrPt₃, FePt, FePt₃ and Fe₃Pt) lay about as far below."], "values": {"formation_energy_eV_per_atom": -0.377, "energy_above_hull_meV_per_atom": 65, "cohesive_energy_eV_per_atom": 3.84, "band_gap_eV": 0.0, "states_at_fermi_level_per_eV_per_atom": 0.14, "unenhanced_sommerfeld_coefficient_mJ_per_K2_per_mol_of_atoms": 0.33, "density_g_per_cm3": 4.9, "volume_Å3_per_atom": 17.67, "magnetic_order": "none", "dimensions_of_bonding": 3, "is_polar": false, "nearest_neighbours_Å": {"Co–Ga": 2.28, "Co–Al": 2.54, "Ba–Al": 3.55}, "neighbours": {"Ba": "12 Al at 3.55 Å, 2 Ba at 3.93 Å and 6 Ga at 3.94 Å", "Co": "3 Ga at 2.28 Å and 6 Al at 2.54 Å", "Ga": "2 Co at 2.28 Å (180° apart), 8 Al at 2.82 Å, 6 Ga (2 at 3.93 and 4 at 3.94 Å) and 2 Ba at 3.94 Å", "Al": "2 Co at 2.54 Å, 4 Al (2 at 2.78 and 2 at 2.95 Å), 4 Ga at 2.82 Å and 2 Ba at 3.55 Å"}, "shortest_distances_of_other_pairs_Å": {"Co–Co": 3.93}, "lowest_mixture_of_other_formulas": [{"formula": "Co2Al5", "space_group": "P6_3/mmc", "share_of_atoms": 0.438, "formation_energy_eV_per_atom": -0.408, "structure_is_from": "the Materials Project"}, {"formula": "BaGa4", "space_group": "I4/mmm", "share_of_atoms": 0.312, "formation_energy_eV_per_atom": -0.509, "structure_is_from": "the Materials Project"}, {"formula": "BaCo2Al9", "space_group": "P6/mmm", "share_of_atoms": 0.25, "formation_energy_eV_per_atom": -0.416, "structure_is_by_analogy": true}], "energy_above_that_mixture_meV_per_atom": 65}, "structure": {"cell": {"a": 7.89, "c": 3.933}, "sites": [["Ba", "1a", 0, 0, 0], ["Co", "2c", "1/3", "2/3", 0], ["Ga", "3f", 0.5, 0, 0], ["Al", "6m", 0.216, 0.432, 0.5]], "relaxed_in": "r²SCAN", "before_relaxation": {"source": "a calculated one from the Open Quantum Materials Database", "space_group": "P6/mmm", "cell": {"a": 7.949, "c": 3.961}, "sites": [["Ba", "1a", 0, 0, 0], ["Co", "2c", "1/3", "2/3", 0], ["Ga", "3f", 0.5, 0, 0], ["Al", "6m", 0.2152, 0.4304, 0.5]]}}, "notes_on_the_results": {"notes": ["The formation energy is relative to bcc Ba, ferromagnetic fcc Co (lower in r²SCAN than its usual form), α-Ga and fcc Al.", "No lower state came from starting with parallel spins."]}, "run_times": {"relaxation_and_ground_state": ["The learned potential PET-OMat, first guess at the structure, which DFT may not use (12 atoms): 9 s on 4 vCPUs (AMD EPYC).", "r²SCAN single point, 5 runs (12 atoms): from 9 s (225 k-points, light settings) to 18 s (637 k-points) on 4 vCPUs (AMD EPYC), summing to 65 s.", "r²SCAN relaxation (12 atoms, 250 k-points, 5 steps): 8 s on 16 vCPUs (AMD EPYC).", "r²SCAN single point with band energies (12 atoms, 250 k-points, bands at 128 k-points): 8 s on 16 vCPUs (AMD EPYC).", "Together these used 9.2 vCPU-minutes."]}}